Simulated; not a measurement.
{"material": "amorphous Ta₀.₈Hf₀.₂O₂.₄ on monolayer WSe₂", "family": "amorphous insulators on monolayer channels", "design": {"channel": "WSe2", "host": "Ta", "guest": "Hf", "share": 0.2, "nitrogen": 0}, "what": "one cell of amorphous Ta₀.₈Hf₀.₂O₂.₄", "formula": "Hf6Ta24O72", "method": "Quenched from the melt with the learned potential PET-MAD, which also gave the vibrations, and relaxed with its cell in r²SCAN (our DFT code). The gap with vibrations is from one snapshot, so its difference from the gap at rest is noisy. A gap is at Γ. It passes over one filled level for every 20 anions, and up to as many empty ones that are spread over fewer than ten atoms. The optical permittivity is from r²SCAN in VASP.", "check_against_measurements": {"summary": "This method failed its check, against 20 barriers for holes by photoemission on MoS₂ and WS₂ of one or more layers. A change of insulator was 1.31 eV off (root mean square), where 0.5 was allowed and predicting no change gives 1.28. The values were 1.0 eV off, and the worst, one each of TiO₂ and ZnO, 2.5 eV. Three changes of channel on silica were 0.95 eV off, against 0.57. Six conduction edges by internal photoemission were from 0.4 eV too low to 1.4 eV too high. These figures are from before hydrogen was tethered to the anions in the melt. The channel's gap, which the barrier for electrons subtracts, is unchecked, as are the density, the permittivity and the bonds.", "properties": {}}, "caveats": ["By our own rule, a cell is partly crystallised if its cations' strongest Bragg peak is over half a perfect crystal's. Glassy ones have 0.15 to 0.4 of it, and some lie between.", "The hybrid's gaps of these glasses can miss those of real films by about 2 eV either way. Silica's is 9.9 eV against a measured 8.9 (Afanas'ev and Stesmans, 2000)."], "quench_ps": 14.1, "partly_crystallised": false, "density_g_cm3": 7.079, "optical_permittivity_zz": 3.908, "gap_ev": {"r2scan": 4.192, "hse06": 5.256, "dielectric_dependent_pbe0": 6.079, "dielectric_dependent_pbe0_with_vibrations": 5.973}, "cations": {"Hf": {"anions_around": 5.833, "median_bond_angstrom": 2.068}, "Ta": {"anions_around": 5.417, "median_bond_angstrom": 1.938}}, "largest_force_left_ev_angstrom": 0.03, "structure_from_learned_potential": {"lattice_angstrom": [[11.539, 0.0, 0.0], [0.0, 11.539, 0.0], [0.0, 0.0, 11.539]], "sites_fractional": [["O", 0.6728, 0.0761, 0.7932], ["O", 0.1375, 0.0956, 0.9096], ["O", 0.5163, 0.5315, 0.7786], ["O", 0.243, 0.5528, 0.5235], ["Ta", 0.5384, 0.1004, 0.2657], ["O", 0.0248, 0.5054, 0.567], ["O", 0.7751, 0.8379, 0.8148], ["O", 0.3174, 0.1788, 0.5101], ["O", 0.3751, 0.1362, 0.29], ["Ta", 0.0351, 0.9787, 0.2607], ["Hf", 0.1519, 0.1552, 0.6319], ["Ta", 0.0463, 0.2693, 0.3441], ["O", 0.363, 0.8166, 0.1856], ["O", 0.6909, 0.7809, 0.3404], ["Hf", 0.2782, 0.8553, 0.6721], ["O", 0.9157, 0.5041, 0.986], ["O", 0.7994, 0.5916, 0.4622], ["Ta", 0.1385, 0.5928, 0.6593], ["O", 0.144, 0.7849, 0.02], ["O", 0.4272, 0.7249, 0.9687], ["O", 0.0716, 0.5698, 0.1097], ["O", 0.5811, 0.2378, 0.1899], ["O", 0.0848, 0.789, 0.2361], ["O", 0.1774, 0.8837, 0.8124], ["Ta", 0.1759, 0.938, 0.9644], ["O", 0.2037, 0.3957, 0.1219], ["Ta", 0.0014, 0.1847, 0.8843], ["Ta", 0.2862, 0.2804, 0.2015], ["O", 0.8848, 0.9212, 0.2513], ["O", 0.391, 0.7287, 0.6497], ["O", 0.907, 0.3563, 0.3974], ["O", 0.778, 0.9618, 0.5236], ["O", 0.6463, 0.5895, 0.9732], ["O", 0.9354, 0.7438, 0.9463], ["Ta", 0.3137, 0.4908, 0.3905], ["Hf", 0.4731, 0.563, 0.9454], ["O", 0.4339, 0.175, 0.8729], ["Hf", 0.319, 0.0187, 0.4231], ["Ta", 0.5731, 0.4043, 0.2069], ["Ta", 0.0432, 0.4045, 0.0578], ["O", 0.6047, 0.5517, 0.5902], ["O", 0.5005, 0.0094, 0.142], ["Ta", 0.0154, 0.7148, 0.0946], ["O", 0.0673, 0.9854, 0.1013], ["O", 0.5646, 0.3262, 0.6621], ["Ta", 0.6546, 0.4455, 0.7142], ["Ta", 0.7526, 0.8466, 0.1865], ["Ta", 0.7491, 0.9722, 0.8941], ["Ta", 0.8854, 0.6999, 0.7979], ["O", 0.2576, 0.241, 0.7421], ["O", 0.0147, 0.0278, 0.6427], ["O", 0.3282, 0.9527, 0.9995], ["O", 0.8527, 0.7225, 0.1532], ["O", 0.4078, 0.3821, 0.2804], ["O", 0.0233, 0.6105, 0.777], ["O", 0.7914, 0.3985, 0.6267], ["O", 0.557, 0.2152, 0.4188], ["O", 0.5678, 0.9419, 0.9263], ["O", 0.7802, 0.5782, 0.7888], ["O", 0.2329, 0.9975, 0.5787], ["O", 0.0199, 0.2323, 0.7355], ["O", 0.976, 0.1216, 0.3222], ["Ta", 0.9346, 0.9171, 0.565], ["Hf", 0.415, 0.5678, 0.6254], ["O", 0.489, 0.4869, 0.1005], ["Ta", 0.2522, 0.7845, 0.2924], ["O", 0.1949, 0.3782, 0.3517], ["O", 0.4999, 0.1122, 0.6395], ["O", 0.915, 0.7779, 0.6504], ["O", 0.2607, 0.6195, 0.2976], ["O", 0.2701, 0.5467, 0.7386], ["O", 0.3649, 0.4186, 0.9126], ["O", 0.0142, 0.9027, 0.4315], ["O", 0.9291, 0.2859, 0.9897], ["O", 0.7149, 0.4093, 0.1151], ["O", 0.1311, 0.3185, 0.9324], ["O", 0.8902, 0.0602, 0.883], ["O", 0.6741, 0.994, 0.2894], ["O", 0.6288, 0.4974, 0.3226], ["O", 0.3255, 0.218, 0.0585], ["Ta", 0.6448, 0.9096, 0.4413], ["Ta", 0.472, 0.8645, 0.0481], ["O", 0.1587, 0.1891, 0.2416], ["O", 0.4032, 0.9393, 0.7598], ["O", 0.3155, 0.8332, 0.4328], ["O", 0.592, 0.7889, 0.5282], ["Ta", 0.5046, 0.0574, 0.7934], ["O", 0.6974, 0.3735, 0.8614], ["Ta", 0.466, 0.2464, 0.5434], ["Ta", 0.757, 0.4742, 0.9743], ["O", 0.2007, 0.9645, 0.3061], ["Hf", 0.6232, 0.6321, 0.4377], ["O", 0.4971, 0.9904, 0.416], ["O", 0.4493, 0.5961, 0.4352], ["O", 0.3993, 0.4008, 0.5246], ["O", 0.1479, 0.7454, 0.6201], ["Ta", 0.2972, 0.2782, 0.8996], ["O", 0.995, 0.3513, 0.1986], ["O", 0.6018, 0.7993, 0.1245], ["O", 0.0883, 0.2353, 0.4984], ["Ta", 0.8809, 0.4649, 0.5114], ["O", 0.7639, 0.9471, 0.0554]]}, "structure_after_r2scan": {"lattice_angstrom": [[11.42, 0.013, -0.073], [0.013, 11.4, -0.223], [-0.073, -0.223, 11.835]], "sites_fractional": [["O", 0.673, 0.084, 0.8067], ["O", 0.1287, 0.1051, 0.9234], ["O", 0.5208, 0.5321, 0.7797], ["O", 0.2422, 0.5543, 0.5227], ["Ta", 0.5349, 0.0989, 0.2731], ["O", 0.025, 0.497, 0.5699], ["O", 0.7768, 0.8525, 0.8079], ["O", 0.3159, 0.1744, 0.5185], ["O", 0.369, 0.1353, 0.299], ["Ta", 0.0308, 0.9701, 0.2562], ["Hf", 0.1534, 0.1558, 0.6284], ["Ta", 0.0497, 0.2682, 0.3447], ["O", 0.3528, 0.8037, 0.1684], ["O", 0.6855, 0.7761, 0.3369], ["Hf", 0.2763, 0.8584, 0.6815], ["O", 0.9197, 0.535, 0.026], ["O", 0.8021, 0.5906, 0.4666], ["Ta", 0.1384, 0.5926, 0.6582], ["O", 0.1216, 0.788, 0.0051], ["O", 0.4347, 0.7232, 0.9592], ["O", 0.1081, 0.5794, 0.099], ["O", 0.5756, 0.234, 0.1987], ["O", 0.0779, 0.7859, 0.2193], ["O", 0.168, 0.8945, 0.8125], ["Ta", 0.1629, 0.9418, 0.9654], ["O", 0.2139, 0.3954, 0.1328], ["Ta", 0.9985, 0.2007, 0.8871], ["Ta", 0.2901, 0.2711, 0.2054], ["O", 0.8764, 0.9201, 0.2586], ["O", 0.3907, 0.7315, 0.6465], ["O", 0.9071, 0.3535, 0.3913], ["O", 0.7821, 0.9655, 0.5148], ["O", 0.663, 0.5668, 0.9719], ["O", 0.916, 0.7408, 0.9382], ["Ta", 0.3155, 0.4932, 0.3925], ["Hf", 0.4849, 0.5602, 0.9463], ["O", 0.4401, 0.1828, 0.8781], ["Hf", 0.3165, 0.0093, 0.4237], ["Ta", 0.5715, 0.4055, 0.2063], ["Ta", 0.0581, 0.4182, 0.0721], ["O", 0.6034, 0.5496, 0.5902], ["O", 0.4888, 0.0058, 0.1502], ["Ta", 0.0018, 0.7015, 0.0761], ["O", 0.0563, 0.9869, 0.1025], ["O", 0.5642, 0.3257, 0.6663], ["Ta", 0.6618, 0.4481, 0.7148], ["Ta", 0.7462, 0.8438, 0.1855], ["Ta", 0.7486, 0.9779, 0.9031], ["Ta", 0.8813, 0.7084, 0.7839], ["O", 0.2545, 0.2348, 0.7531], ["O", 0.0188, 0.031, 0.6331], ["O", 0.3178, 0.9501, 0.0013], ["O", 0.8488, 0.7201, 0.1517], ["O", 0.4118, 0.3847, 0.2805], ["O", 0.0222, 0.6168, 0.7731], ["O", 0.7868, 0.3905, 0.6148], ["O", 0.5571, 0.2109, 0.4264], ["O", 0.5677, 0.9479, 0.9336], ["O", 0.7762, 0.5895, 0.7602], ["O", 0.2381, 0.99, 0.5788], ["O", 0.02, 0.2307, 0.7405], ["O", 0.98, 0.1182, 0.3245], ["Ta", 0.9382, 0.9162, 0.5548], ["Hf", 0.4172, 0.5668, 0.6282], ["O", 0.4955, 0.4938, 0.1023], ["Ta", 0.2466, 0.778, 0.2765], ["O", 0.2009, 0.3677, 0.3533], ["O", 0.4985, 0.1091, 0.6457], ["O", 0.9142, 0.7828, 0.6419], ["O", 0.257, 0.6126, 0.2983], ["O", 0.2709, 0.5439, 0.7347], ["O", 0.3673, 0.4206, 0.9161], ["O", 0.0176, 0.8924, 0.4256], ["O", 0.9201, 0.3224, 0.9792], ["O", 0.7129, 0.3887, 0.112], ["O", 0.1307, 0.3258, 0.9416], ["O", 0.8867, 0.076, 0.8985], ["O", 0.6695, 0.9916, 0.2894], ["O", 0.6342, 0.4997, 0.3188], ["O", 0.3268, 0.2162, 0.0593], ["Ta", 0.6459, 0.9077, 0.4379], ["Ta", 0.4671, 0.8676, 0.0436], ["O", 0.1542, 0.1884, 0.2312], ["O", 0.4021, 0.9398, 0.7733], ["O", 0.3209, 0.8279, 0.4115], ["O", 0.5994, 0.7909, 0.5289], ["Ta", 0.5062, 0.0621, 0.7955], ["O", 0.7239, 0.3758, 0.8486], ["Ta", 0.467, 0.2446, 0.5491], ["Ta", 0.7767, 0.4517, 0.9864], ["O", 0.1979, 0.9615, 0.3026], ["Hf", 0.6261, 0.6304, 0.4439], ["O", 0.4959, 0.9879, 0.4162], ["O", 0.4509, 0.5924, 0.4368], ["O", 0.3998, 0.3985, 0.5266], ["O", 0.147, 0.7467, 0.6227], ["Ta", 0.2983, 0.278, 0.9061], ["O", 0.0019, 0.3586, 0.2013], ["O", 0.5942, 0.7987, 0.1226], ["O", 0.0885, 0.2349, 0.4978], ["Ta", 0.8799, 0.4592, 0.51], ["O", 0.7658, 0.9399, 0.0579]]}, "run_times": ["r²SCAN and HSE06 on the channel in our DFT code, 2 runs (3 to 12 atoms): 24 to 45 s each on 16 vCPUs (AMD EPYC, Intel Xeon).", "melt, quench and vibrations of the glass with PET-MAD, 6 runs (102 atoms): 1,448 to 2,273 s each on 4 vCPUs (AMD EPYC).", "r²SCAN relaxation of the glass in our DFT code, 6 runs (102 atoms): 154 to 651 s each on 16 vCPUs (AMD EPYC, Intel Xeon).", "levels of the glass in our DFT code, once with HSE06 and twice with dielectric-dependent PBE0, 6 runs (102 atoms): 283 to 591 s each on 16 vCPUs (AMD EPYC, Intel Xeon).", "melt and quench of the film with PET-MAD, 16 runs (131 atoms): 1,069 to 2,166 s each on 4 vCPUs (AMD EPYC, Intel Xeon).", "relaxation of the sheet on the film with PET-MAD and D3, 16 runs (167 atoms): 312 to 773 s each on 4 vCPUs (AMD EPYC, Intel Xeon).", "r²SCAN+rVV10 relaxation of the stack in our DFT code, 16 runs (167 atoms): 87 to 355 s each on 16 vCPUs (AMD EPYC, Intel Xeon)."]}